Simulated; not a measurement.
{"formula": "NbS3", "space_group": "P-1", "property": "lattice thermal conductivity", "of": {"temperature_K": 600}, "method": {"name": "the phonons' Boltzmann equation with three-phonon, four-phonon and isotope scattering, and wave-like tunnelling between branches, on forces from r²SCAN+rVV10", "program": "The DFT code, phono3py 4.13 and FourPhonon 1.3, with our own scripts for the force constants", "known_error": "In our test of r²SCAN+rVV10 near 300 K on 14 crystals of layers or chains, and none of molecules, it was typically a factor of 1.4 from the measured value, and mostly too high."}, "notes": ["The conductivity is a mean over directions, for the perfect lattice as it is at 0 K, whether or not that survives to this temperature.", "The force constants were fitted to the forces in 142 randomly displaced supercells, with Born charges found by perturbation theory with r²SCAN.", "Across weak bonds the value is the least sure: in three layered crystals, other random supercells moved it by 11 to 24%, and the ratio of the best direction to the worst by up to 37%.", "The strongest bonds set the cubic forces' share, which says little of a loosely held atom.", "The carriers' medians are weighted by the heat that each mode carries, and that of the free path needn't be the product of the other two. These medians follow whichever modes still carry the heat, so more scattering can raise them.", "The carriers' speed along a direction is only its part that way, and the figures that name no direction are of the mean.", "Branches are counted from the lowest at each wavevector.", "The phonons' mesh has 495 wavevectors, and a listed mode's share of the heat is that of all its equivalent wavevectors together. The modes nearest Γ also stand for the longer waves that the mesh misses, so their shares, and those of the lowest frequencies, depend on the mesh. The four-phonon rates are sampled at random, so the lifetime and share of a mode that is scattered mostly that way can be far off.", "Tunnelling between branches is in the conductivity, and is left out of the shares of the heat and of the medians.", "The grains' walls are taken to scatter every phonon. The values by axis within one grain have the bulk crystal's tunnelling.", "An element's sites are numbered in the order in which the structure lists them.", "Wavevectors q are in the reciprocal axes of the conventional cell."], "caution": "The crystal's structure or ground state is in some doubt; see the notes after the results.", "values": {"conductivity_W_per_m_K": 5.6, "conductivity_by_axis_W_per_m_K": {"a": 6.4, "b": 9.6, "c": 0.91}, "principal_conductivities_W_per_m_K": [0.84, 6.4, 9.6], "isotopically_pure_conductivity_W_per_m_K": 5.6, "conductivity_in_100_nm_grains_W_per_m_K": 3.9, "conductivity_by_axis_within_one_100_nm_grain_W_per_m_K": {"a": 4.7, "b": 6.6, "c": 0.54}, "frequency_below_which_heat_is_carried_in_100_nm_grains_cm-1": {"50%": 80, "90%": 153}, "percent_of_heat_by_the_lowest_three_branches_in_100_nm_grains": 69, "lattice_thermal_diffusivity_mm2_per_s": 2.7, "isochoric_heat_capacity_MJ_per_m3_K": 2.07, "heat_carriers": {"median_free_path_nm": 26, "median_speed_km_per_s": 2.9, "median_lifetime_ps": 8.1, "percent_of_heat_capacity_that_carries_half_the_heat": 1.5}, "heat_carriers_along_the_best_direction": {"median_speed_km_per_s": 2.9, "median_lifetime_ps": 7.9, "percent_of_heat_capacity_that_carries_half_the_heat": 0.98}, "heat_carriers_along_the_worst_direction": {"median_speed_km_per_s": 1.5, "median_lifetime_ps": 33, "percent_of_heat_capacity_that_carries_half_the_heat": 0.06}, "frequency_below_which_heat_is_carried_cm-1": {"50%": 60, "90%": 141}, "percent_of_heat_by_frequency_cm-1": {"0 to 20": 10, "20 to 40": 17, "40 to 60": 22, "60 to 80": 12, "80 to 100": 14, "100 to 120": 9, "120 to 140": 5, "140 to 160": 5, "160 to 180": 2, "over 180": 4}, "percent_of_heat_by_branch": {"1": 26, "2": 27, "3": 25, "4": 4, "5": 2, "6": 2, "7 to 48": 15}, "modes_that_carry_the_most_heat": [{"branch": 3, "at": "q = (0, 1/9, 0)", "equivalent_wavevectors": 2, "frequency_cm-1": 37, "speed_km_per_s": 6.6, "lifetime_ps": 43, "percent_of_heat": 2.9}, {"branch": 2, "at": "q = (1/11, 0, 0)", "equivalent_wavevectors": 2, "frequency_cm-1": 17, "speed_km_per_s": 2.8, "lifetime_ps": 190, "percent_of_heat": 2.6}, {"branch": 2, "at": "q = (0, 1/9, 0)", "equivalent_wavevectors": 2, "frequency_cm-1": 16, "speed_km_per_s": 2.9, "lifetime_ps": 180, "percent_of_heat": 2.3}, {"branch": 3, "at": "q = (0, 1/9, 1/5)", "equivalent_wavevectors": 2, "frequency_cm-1": 41, "speed_km_per_s": 5.6, "lifetime_ps": 26, "percent_of_heat": 1.4}, {"branch": 3, "at": "q = (1/11, −1/9, 0)", "equivalent_wavevectors": 2, "frequency_cm-1": 45, "speed_km_per_s": 5.4, "lifetime_ps": 28, "percent_of_heat": 1.2}, {"branch": 3, "at": "q = (0, 1/9, −1/5)", "equivalent_wavevectors": 2, "frequency_cm-1": 41, "speed_km_per_s": 5.7, "lifetime_ps": 21, "percent_of_heat": 1.2}, {"branch": 3, "at": "q = (1/11, 1/9, 0)", "equivalent_wavevectors": 2, "frequency_cm-1": 45, "speed_km_per_s": 5.4, "lifetime_ps": 25, "percent_of_heat": 1.1}, {"branch": 1, "at": "q = (0, 1/9, 1/5)", "equivalent_wavevectors": 2, "frequency_cm-1": 20, "speed_km_per_s": 2.6, "lifetime_ps": 92, "percent_of_heat": 1.0}], "heat_capacity_weighted_anharmonic_linewidth_percent_of_frequency": 2.1, "cubic_forces_at_classical_thermal_displacements_percent_of_harmonic": 21, "four_phonon_percent_of_heat_carrying_phonons_scattering": 15, "tunnelling_percent_of_conductivity": 4}, "structure": {"cell": {"a": 4.995, "b": 6.755, "c": 9.184, "alpha": 90.07, "beta": 97.19, "gamma": 90.02}, "sites": [["Nb", "2i", 0.2137, 0.0973, 0.3447], ["Nb", "2i", 0.2166, 0.6492, 0.3537], ["S", "2i", 0.0244, 0.6229, 0.8127], ["S", "2i", 0.0352, 0.133, 0.837], ["S", "2i", 0.26, 0.3661, 0.544], ["S", "2i", 0.2651, 0.8856, 0.5633], ["S", "2i", 0.3661, 0.8678, 0.1564], ["S", "2i", 0.3779, 0.3764, 0.1857]], "relaxed_in": "r²SCAN+rVV10", "starting_structure": "a calculated one from the Materials Project"}, "ground_state": {"method": "r²SCAN+rVV10", "program": "dft", "energy_above_hull_meV_per_atom": 21, "magnetic_order": "none"}, "notes_on_the_results": {"notes": ["The direction of the lowest principal value lies 1° from the normal to a and b.", "The conductivity would be 31% higher without four-phonon scattering, and 2% lower in the relaxation-time approximation. The rise without four-phonon scattering is more than those collisions' share suggests, partly since it rests on modes with little other scattering, which are sampled coarsely.", "Our own correction for the longest sound waves, which phono3py's mesh samples poorly, gives 10% of the conductivity.", "Tunnelling isn't calculated again for the mean values without four-phonon scattering, with one isotope of each element and in grains, but is held at 0.23 W/(m K).", "By the fitted force constants, the lowest optical mode at Γ is 67 cm⁻¹, with 98% of its kinetic energy on S (47% on S5 and 42% on S2); and the lowest mode of the waves that double the cell, at q = (0, 0, 1/2), is 18 cm⁻¹, moving the atoms mostly along a, with 51% of its kinetic energy on Nb (26% on Nb2 and 25% on Nb1) and 49% on S. Under 40 cm⁻¹ the fit can be off by tens of cm⁻¹, and can hide a weak instability.", "A separate calculation of its harmonic spectrum, by frozen waves, found no imaginary mode at its own wavevectors.", "The remaining notes are on the crystal's structure and ground state.", "The crystal lies 21 meV per atom above another structure of this formula, one from the Materials Project in space group P2_1/m.", "In r²SCAN+rVV10, a gap as narrow as this crystal's is often half the real one, or less."]}, "run_times": {"this_property": ["Drawing of randomly displaced supercells: 2 s on 4 vCPUs (AMD EPYC).", "r²SCAN+rVV10 single point, 146 runs: from 14 s (48 atoms, 18 k-points) to 1.7 min (80 atoms, 40 k-points) on 16 vCPUs (AMD EPYC), summing to 81 min.", "r²SCAN DFPT permittivity and Born charges with their ground state (16 atoms, 128 k-points, further k-points of its own for the field's response): 6.7 min on 16 vCPUs (Intel Xeon).", "phono3py and FourPhonon, phonon Boltzmann transport with three-phonon scattering and randomly sampled four-phonon processes, after a fit of force constants to given forces (16 atoms, 495 three-phonon q-points): 10 min on 16 vCPUs (AMD EPYC).", "Together these used 26 vCPU-hours."]}}